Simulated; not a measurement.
{"formula": "C4H2Cl2N4O2", "space_group": "C2/c", "property": "point defect", "of": {"defect": "S on O's site", "site": ["O", "8f", 0.022, 0.1569, 0.0758]}, "method": {"name": "r²SCAN+rVV10 supercell at one k-point, searched from several starting structures in PBEsol, corrected for its size, and set against HSE06's band edges", "program": "VASP 6.6.1, with our DFT code for the band edges and the permittivity, and pydefect 0.10.1 for the correction"}, "notes": ["Charges from +2 to −2 were calculated, in a supercell of 112 atoms whose images lie 9.3 Å apart. There, at one mean-value k-point, away from Γ, VASP relaxed 16 defect structures with PBEsol, and then, with r²SCAN+rVV10, the best at each charge that the defect held. A relaxation stops, often at its first step in the second functional, once it is predicted to gain under 4 meV more in the first or 8 meV in the second, and that gain is counted. One that runs out of steps may have up to 50 meV left. The size correction (after Kumagai and Oba) uses a static permittivity of 2.9 to 4.5 by axis. Of two sites it is on the one that is lowest at a charge of 0, by 0.20 eV in PBEsol. Its other charges were started only there, and on another site its levels may differ.", "The remaining notes are on the crystal's structure and ground state.", "In a crystal of molecules, the gap in r²SCAN+rVV10 was typically 35 to 45% narrower than by G₀W₀ in our tests."], "caution": "Some of these results are doubtful; see the notes after them.", "structure": {"cell": {"a": 17.511, "b": 6.495, "c": 13.884, "beta": 115.71}, "sites": [["C", "8f", 0.1128, 0.4314, 0.1173], ["C", "8f", 0.1426, 0.3839, 0.6735], ["C", "8f", 0.1639, 0.3381, 0.0718], ["C", "8f", 0.2523, 0.3869, 0.6317], ["H", "8f", 0.0979, 0.0745, 0.0115], ["H", "8f", 0.1874, 0.1211, 0.9858], ["O", "8f", 0.0212, 0.4501, 0.3926], ["O", "8f", 0.022, 0.1569, 0.0758], ["N", "8f", 0.0335, 0.3415, 0.1002], ["N", "8f", 0.148, 0.1618, 0.0195], ["N", "8f", 0.2132, 0.2932, 0.6827], ["N", "8f", 0.2334, 0.4405, 0.0784], ["Cl", "8f", 0.0934, 0.2628, 0.7404], ["Cl", "8f", 0.1593, 0.238, 0.3646]], "relaxed_in": "r²SCAN+rVV10", "starting_structure": "a measured one from the Crystallography Open Database"}, "values": {"host_band_gap_eV": 3.5, "stable_charges": [1, 0], "further_charges_may_be_stable": true, "transition_levels": [{"charges": "+1/0", "above_valence_band_eV": 0.16, "below_conduction_band_eV": 3.34}], "formation_energy_with_fermi_level_at_valence_band_top_eV": {"+1": -0.17, "0": -0.02}, "formation_energy_with_fermi_level_in_mid_gap_eV": -0.02, "growth_for_these_energies": {"chemical_potentials_from_elements_at_0_K_eV": {"S": -0.14, "O": -2.08}, "in_equilibrium_with": ["the phases into which the crystal would decompose, in its place", "elemental C", "solid C₂Cl₆ from the Materials Project", "solid CO₂ from the Materials Project", "solid S₂Cl₂ from the Materials Project"]}, "unpaired_electrons": {"+1": 1, "0": 0}}, "ground_state": {"method": "r²SCAN+rVV10", "program": "our DFT code", "energy_above_hull_meV_per_atom": 369, "magnetic_order": "none"}, "notes_on_the_results": {"notes": ["Aligned by the mean electrostatic potential, HSE06's valence-band top lies 0.41 eV below r²SCAN+rVV10's, and its conduction-band bottom 0.43 eV above r²SCAN+rVV10's, whose gap is 2.67 eV with the supercell's settings. Unless it is said below, a deep level stays put while those edges move, so its depth changes by that edge's shift.", "At a charge of 0, it has 1 N at 1.64 Å, where O had 1 N at 1.24 Å, and lies 0.6 Å off the site. At a charge of −1, with one unpaired electron and 40% of the atoms' spin on one N and one O, it has 1 N at 1.68 Å, where O had 1 N at 1.24 Å, and lies 0.7 Å off the site. At a charge of +1, with one unpaired electron, it has 1 N at 1.65 Å, where O had 1 N at 1.24 Å, and lies 0.9 Å off the site.", "By these energies the crystal can't form from Cl₂, H₂, N₂ and O₂ at 1000 K and 1 bar (−1.20 eV for Cl, −0.71 eV for H, −1.03 eV for N and −1.10 eV for O), so, of the growths that its competing phases allow, the one that needs the least of those gases is taken, whether or not it is the best. These energies put the crystal 357 meV per atom above its competing phases of other formulas, so it is taken as level with them, which narrows the chemical potentials' range or fixes them.", "The following capture's numbers are only for information, and aren't settled, since the energy of one of its two charges isn't. At a charge of −1 the defect can capture a hole from the valence-band top, which frees 3.14 eV. The atoms then move, by 1.6 amu^½ Å in mass-weighted distance, and give 0.18 eV to phonons, so the emission peaks at 2.96 eV. Of that relaxation, 0.08 eV is the correction for the cell's size, mostly for the ions' polarisation beyond it. The motion and its forces are only those within the cell. By the forces that set off that motion, the phonons' mean energy is 125 meV, and so the Huang–Rhys factor is 1.4. That makes the band 0.35 eV wide at half its height in the cold, and 0.35 eV at 300 K. The two states' parabolas cross 12.5 eV up, which is the classical barrier to capture without light. Any error in HSE06's gap passes into these energies.", "At a charge of −1, but for the move of the conduction-band bottom to HSE06's, electrons are bound hardly more deeply than in the perfect crystal, if at all, and may lie on the host. So that charge isn't counted. Whether a charge more negative than 0 is stable isn't known, since that turns on an energy that this method can't give.", "These numbers aren't settled, and are only for information. With the Fermi level at the valence-band top, the formation energy came out at 3.12 eV at a charge of −1 and 7.88 eV at −2. Counted from the valence-band top, the runs put the level (0/−1) at 3.14 eV.", "With the Fermi level at the valence-band top, the formation energy is 1.16 eV at a charge of +2. By these runs that charge is never stable, and in a larger cell the defect may not keep it.", "With the Fermi level less than 0.17 eV above the valence-band top its energy is below zero, so it would form until it had pushed the Fermi level back. No growth is in equilibrium with so unstable a crystal. Its own atoms' chemical potentials are on average 0.36 eV higher than those that are used, and one element's may be many times that, which would shift the formation energies, but not the levels. When neutral it costs about nothing, so it mixes freely with the host.", "The level (+1/0) lies inside r²SCAN's own valence band, and would leave the gap if it moved with that edge to HSE06's. An electron that might trap itself beside it wasn't sought. Only the nearest neighbours are listed, so longer bonds may be left out. HSE06 often makes so wide a gap too narrow, by a few tenths of an eV or, in the widest, by over 2 eV, so levels may lie further from one edge or both than is given, and one just inside the true gap may be missed. The edges' error also passes into the formation energies of charged states, and of those with a shallow or localised carrier.", "The remaining notes are on the crystal's structure and ground state.", "Its volume ends 7% smaller than in the measured structure from which it began. The calculation leaves out thermal and zero-point expansion."], "on_the_method": {"known_error": "This sort of defect wasn't checked systematically, but donors' levels deeper than 0.1 eV were 0.4 eV from measured ones on average, and anion vacancies' 0.6 eV; formation energies were 0.5 eV off for Schottky and Frenkel pairs, nearly all in halides, and a like calculation of neutral oxygen vacancies was 0.8 eV off."}}, "run_times": {"this_property": ["Our DFT code, r²SCAN single point, 2 runs (56 atoms): 17 s (24 k-points) and 31 s (72 k-points) on 16 vCPUs (Intel Xeon).", "Our DFT code, r²SCAN single point with band energies, 4 runs (56 atoms): from 8 s (24 k-points, bands at 10 k-points) to 28 s (24 k-points, bands at 52 k-points) on 16 vCPUs, summing to 70 s.", "Our DFT code, HSE06 single point with band energies (56 atoms, 16 k-points, bands at 2 k-points): 7.0 min on 32 vCPUs (AMD EPYC).", "Our DFT code, r²SCAN DFPT Γ-point phonons, permittivity and Born charges with their ground state (56 atoms, 24 k-points, further k-points of its own for the field's response): 4.6 min on 16 vCPUs (Intel Xeon).", "pydefect, finite-size charge corrections, 17 runs: 2 to 3 s each on 4 vCPUs, summing to 45 s.", "Its runs, timed or not, include those on the perfect crystal, and any on an element, but not those behind its hull of competing phases."]}}